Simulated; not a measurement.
{"material": "Cr(110) on Hf-ended SrHfO₃(010) (orthorhombic perovskite structure)", "family": "metal films on oxides and halides", "design": {"metal": "Cr(110)", "substrate": "SrHfO3(010):Hf"}, "interface": "Cr(110) on Hf-ended SrHfO₃(010) (orthorhombic perovskite structure)", "metal_structure": "bcc", "model": "A clean film on a clean face, at 0 K. It is strained to a common cell with at least six of its atoms to a layer, and never to a smaller one or a multiple of that, even where the two lattices match, so it usually meets the face at many different sites. The work of adhesion is the work to part them, or twice the metal's surface energy if that is less. The contact angle follows from it by the Young–Dupré equation.", "method": "r²SCAN+rVV10 with PAW at 450 eV, in our DFT code. The learned potential PET-MAD searched for the face's reconstruction and the film's placing, and DFT relaxed the lowest that it found, with the ceramic's lower half held and the film's outer layers rigid. There is no dipole correction. Each material's crystal and surface energy, and an insulator's band edges, were calculated once beforehand, and aren't among this design's timed runs.", "check_against_measurements": {"summary": "The work of adhesion was compared with published wetting, mostly read at second hand (Harding 1970, Ogino 1973, Li 1992, Gladkikh 2015, and others). Nearly all is of liquid drops, whose works were divided by 0.78, the median ratio of the liquids' measured tensions to the calculated surface energies. On 46 pairs, changes were 0.73 J/m² off, against 0.84 for predicting none, but changes of substrate alone were no better than predicting none, and Fe, Co and Ni on silica came out about 1 J/m² too low. So the least change is supported only for a change of metal. A single contact angle, fitted to all pairs, does better, at 0.60. Pairs that reacted in the laboratory were left out, though some are allowed here, such as Ti on MgO. The angle was not scored, and the height and the barrier are unchecked. Three pairs that were found later, on Y₂O₃ and BaTiO₃, were missed by 0.4 to 0.6 J/m², and leave those figures nearly as they are. Only 16 of the listed crystals were compared, so the rest are unchecked, as are films of Sb, Bi and compounds.", "properties": {"work of adhesion": {"bar": "missed, with an error in a change of 0.73 J/m² where at most 0.45 was allowed, and 73% of signs right where 80% were needed", "least_change_taken_as_resolved": "0.8 J/m²"}}, "failed": {"a work of adhesion's change between two substrates": "an error in a change of 0.68 J/m², against a bar of 0.45 and 0.60 for predicting no change"}}, "warnings": ["This face's ending names its highest atoms, or an ionic crystal's highest cation, which needn't make up its whole outer plane.", "This method makes chromium far too magnetic, with 2.4 to 2.8 μB inside test films and a lattice constant of 2.945 Å in our DFT code, and 2.7 μB and 2.950 Å for the crystal in VASP, against a measured 0.62 μB and 2.884 Å (as quoted by Harris-Lee et al. 2021, arXiv:2103.02532). Held nonmagnetic, in cells of other strains, its surface energy was a quarter higher, and its work to part about 0.1 J/m² higher on three oxides and 1.0 higher on one nitride. So its values needn't be real chromium's.", "The pair was screened for reactions by a potential with no spin, which can miss this metal's."], "work_of_adhesion_J_per_m2": 1.7, "work_to_part_J_per_m2": 1.7, "work_to_part_before_sides_relax_J_per_m2": 2.68, "work_to_part_by_PET_MAD_J_per_m2": 1.46, "given_back_as_sides_relax_J_per_m2": {"film": 0.18, "ceramic": 0.8}, "contact_angle_degrees": 117, "metal_surface_energy_J_per_m2": 3.13, "ceramic_surface_energy_mean_of_both_faces_J_per_m2": 1.52, "first_layer_above_highest_ceramic_atom_angstrom": 1.62, "first_layer_to_nearest_ceramic_atom": {"Cr–Sr": {"least_angstrom": 4.33, "mean_angstrom": 4.81, "film_atoms": 16, "film_atoms_near_the_least": 6, "near_means_within_angstrom": 0.35}, "Cr–O": {"least_angstrom": 2.03, "mean_angstrom": 2.63, "film_atoms": 16, "film_atoms_near_the_least": 8, "near_means_within_angstrom": 0.35}, "Cr–Hf": {"least_angstrom": 2.73, "mean_angstrom": 3.04, "film_atoms": 16, "film_atoms_near_the_least": 10, "near_means_within_angstrom": 0.35}}, "in_the_top_angstrom_of_a_cell_of_the_bare_face": "4 O and 2 Hf", "area_angstrom2": 99.8, "film_principal_strains": [0.0361, -0.0185], "angle_as_laid_between_film_shortest_in_plane_bond_and_face_shortest_repeat_degrees": 33.8, "k_mesh": [5, 2, 1], "electron_barrier_with_HSE06_edges_eV": 1.9, "ceramic_HSE06_gap_on_its_mesh_eV": 5.88, "barrier_range_over_the_middle_atoms_eV": 0.66, "barrier_definition": "The bulk's HSE06 conduction edge, lined up on the electrostatic potential at the slab's middle atoms, less the slab's r²SCAN+rVV10 Fermi level. The range is the span of those atoms' line-ups. That span is between single sites of a thin, relaxed slab, and isn't the mean's error. In 173 test designs the innermost atoms alone moved the mean by at most about 0.25 eV.", "bulk_HSE06_and_r2SCAN_edges_seconds_on_16_CPUs": 79, "crystals": ["SrHfO₃ is indexed in Pnma, with a = 5.781 Å, b = 8.139 Å, c = 5.754 Å, as DFT relaxed it. It started from the Materials Project's entry mp-3378, which PET-MAD relaxed first."], "structure_relaxed_by_PET_MAD": {"cell_angstrom": [[0.0, 5.781, 0.0], [-17.261, 0.0, 0.0], [0.0, 0.0, 25.389]], "elements": ["Sr", "Sr", "Sr", "Sr", "Sr", "Sr", "O", "O", "O", "O", "O", "O", "O", "O", "O", "O", "O", "O", "Hf", "Hf", "Hf", "Hf", "Hf", "Hf", "O", "O", "O", "O", "O", "O", "Sr", "Sr", "Sr", "Sr", "Sr", "Sr", "O", "O", "O", "O", "O", "O", "O", "O", "O", "O", "O", "O", "Hf", "Hf", "Hf", "Hf", "Hf", "Hf", "O", "O", "O", "O", "O", "O", "Cr", "Cr", "Cr", "Cr", "Cr", "Cr", "Cr", "Cr", "Cr", "Cr", "Cr", "Cr", "Cr", "Cr", "Cr", "Cr", "Cr", "Cr", "Cr", "Cr", "Cr", "Cr", "Cr", "Cr", "Cr", "Cr", "Cr", "Cr", "Cr", "Cr", "Cr", "Cr", "Cr", "Cr", "Cr", "Cr", "Cr", "Cr", "Cr", "Cr", "Cr", "Cr", "Cr", "Cr", "Cr", "Cr", "Cr", "Cr", "Cr", "Cr", "Cr", "Cr", "Cr", "Cr", "Cr", "Cr", "Cr", "Cr", "Cr", "Cr", "Cr", "Cr", "Cr", "Cr"], "positions_angstrom": [[-11.607, 5.559, 5.641], [-5.853, 5.559, 5.641], [-0.099, 5.559, 5.641], [-8.531, 2.668, 5.642], [-2.777, 2.668, 5.642], [-14.285, 2.668, 5.642], [-6.136, 3.041, 5.5], [-0.382, 3.041, 5.5], [-11.89, 3.041, 5.5], [-8.248, 0.15, 5.5], [-2.494, 0.15, 5.5], [-14.002, 0.15, 5.5], [-9.842, 4.096, 7.228], [-4.088, 4.096, 7.228], [-15.596, 4.096, 7.228], [-10.296, 1.206, 7.228], [-4.542, 1.206, 7.228], [-16.049, 1.206, 7.228], [-8.638, 5.756, 7.483], [-2.884, 5.756, 7.483], [-14.391, 5.756, 7.483], [-11.5, 2.865, 7.483], [-5.747, 2.865, 7.483], [-17.254, 2.865, 7.483], [-7.004, 4.524, 7.822], [-1.251, 4.524, 7.822], [-12.758, 4.524, 7.822], [-7.38, 1.633, 7.822], [-1.626, 1.633, 7.822], [-13.134, 1.633, 7.822], [-8.512, 3.066, 9.616], [-2.842, 3.018, 9.5], [-14.435, 3.008, 9.59], [-5.833, 0.162, 9.648], [0.021, 0.15, 9.594], [-11.534, 0.103, 9.495], [-9.004, 5.713, 9.654], [-3.425, 5.649, 9.567], [-14.81, 5.722, 9.557], [-10.923, 2.787, 9.592], [-5.396, 2.866, 9.636], [-16.867, 2.803, 9.57], [-7.396, 1.678, 11.475], [-1.573, 1.527, 11.146], [-12.955, 1.495, 10.925], [-7.026, 4.544, 11.506], [-1.415, 4.418, 10.937], [-12.868, 4.382, 11.07], [-11.613, 2.882, 11.513], [-5.736, 2.89, 11.682], [-17.354, 2.996, 11.58], [-8.628, 0.039, 11.692], [-2.812, -0.001, 11.514], [-14.301, 0.078, 11.56], [-10.306, 1.266, 12.406], [-4.585, 1.092, 11.888], [-15.783, 1.59, 11.87], [-10.02, 4.173, 12.13], [-3.989, 4.028, 12.357], [-15.843, 4.471, 11.859], [-11.472, 1.761, 14.077], [-7.12, 1.836, 13.94], [-2.672, 1.885, 14.013], [-15.714, 1.703, 13.828], [-11.532, 4.724, 13.947], [-7.16, 4.718, 13.912], [-2.821, 4.656, 14.054], [-15.853, 4.583, 13.839], [-13.457, 3.315, 14.064], [-9.191, 3.557, 13.861], [-4.902, 3.501, 14.136], [-0.643, 3.302, 14.24], [-13.597, 0.427, 14.218], [-9.363, 0.647, 14.158], [-5.052, 0.684, 13.819], [-0.781, 0.404, 14.067], [-13.622, 1.89, 15.893], [-9.284, 1.935, 15.876], [-4.989, 1.914, 15.83], [-0.609, 1.842, 15.922], [-13.636, 4.739, 15.911], [-9.271, 4.8, 15.825], [-4.982, 4.822, 15.866], [-0.65, 4.784, 15.903], [-11.413, 3.341, 15.869], [-7.115, 3.339, 15.843], [-2.821, 3.324, 15.901], [-15.74, 3.293, 15.869], [-11.443, 0.429, 15.898], [-7.134, 0.452, 15.838], [-2.853, 0.446, 15.876], [-15.78, 0.402, 15.865], [-11.447, 1.887, 17.806], [-7.132, 1.887, 17.806], [-2.817, 1.887, 17.806], [-15.763, 1.887, 17.806], [-11.447, 4.778, 17.806], [-7.132, 4.778, 17.806], [-2.817, 4.778, 17.806], [-15.763, 4.778, 17.806], [-13.605, 3.332, 17.807], [-9.29, 3.332, 17.807], [-4.974, 3.332, 17.807], [-0.659, 3.332, 17.807], [-13.605, 0.442, 17.807], [-9.29, 0.442, 17.807], [-4.974, 0.442, 17.807], [-0.659, 0.442, 17.807], [-13.605, 1.887, 19.889], [-9.29, 1.887, 19.889], [-4.974, 1.887, 19.889], [-0.659, 1.887, 19.889], [-13.605, 4.778, 19.889], [-9.29, 4.778, 19.889], [-4.974, 4.778, 19.889], [-0.659, 4.778, 19.889], [-11.447, 3.332, 19.889], [-7.132, 3.332, 19.889], [-2.817, 3.332, 19.889], [-15.763, 3.332, 19.889], [-11.447, 0.442, 19.889], [-7.132, 0.442, 19.889], [-2.817, 0.442, 19.889], [-15.763, 0.442, 19.889]]}, "structure_relaxed_by_DFT": {"cell_angstrom": [[0.0, 5.781, 0.0], [-17.261, 0.0, 0.0], [0.0, 0.0, 25.389]], "elements": ["Sr", "Sr", "Sr", "Sr", "Sr", "Sr", "O", "O", "O", "O", "O", "O", "O", "O", "O", "O", "O", "O", "Hf", "Hf", "Hf", "Hf", "Hf", "Hf", "O", "O", "O", "O", "O", "O", "Sr", "Sr", "Sr", "Sr", "Sr", "Sr", "O", "O", "O", "O", "O", "O", "O", "O", "O", "O", "O", "O", "Hf", "Hf", "Hf", "Hf", "Hf", "Hf", "O", "O", "O", "O", "O", "O", "Cr", "Cr", "Cr", "Cr", "Cr", "Cr", "Cr", "Cr", "Cr", "Cr", "Cr", "Cr", "Cr", "Cr", "Cr", "Cr", "Cr", "Cr", "Cr", "Cr", "Cr", "Cr", "Cr", "Cr", "Cr", "Cr", "Cr", "Cr", "Cr", "Cr", "Cr", "Cr", "Cr", "Cr", "Cr", "Cr", "Cr", "Cr", "Cr", "Cr", "Cr", "Cr", "Cr", "Cr", "Cr", "Cr", "Cr", "Cr", "Cr", "Cr", "Cr", "Cr", "Cr", "Cr", "Cr", "Cr", "Cr", "Cr", "Cr", "Cr", "Cr", "Cr", "Cr", "Cr"], "positions_angstrom": [[-11.607, 5.559, 5.641], [-5.853, 5.559, 5.641], [-0.099, 5.559, 5.641], [-8.531, 2.668, 5.642], [-2.777, 2.668, 5.642], [-14.285, 2.668, 5.642], [-6.136, 3.041, 5.5], [-0.382, 3.041, 5.5], [-11.89, 3.041, 5.5], [-8.248, 0.15, 5.5], [-2.494, 0.15, 5.5], [-14.002, 0.15, 5.5], [-9.842, 4.096, 7.228], [-4.088, 4.096, 7.228], [-15.596, 4.096, 7.228], [-10.296, 1.206, 7.228], [-4.542, 1.206, 7.228], [-16.049, 1.206, 7.228], [-8.638, 5.756, 7.483], [-2.884, 5.756, 7.483], [-14.391, 5.756, 7.483], [-11.5, 2.865, 7.483], [-5.747, 2.865, 7.483], [-17.254, 2.865, 7.483], [-7.004, 4.524, 7.822], [-1.251, 4.524, 7.822], [-12.758, 4.524, 7.822], [-7.38, 1.633, 7.822], [-1.626, 1.633, 7.822], [-13.134, 1.633, 7.822], [-8.559, 3.091, 9.56], [-2.816, 3.019, 9.505], [-14.428, 3.006, 9.599], [-5.81, 0.142, 9.589], [0.021, 0.133, 9.605], [-11.561, 0.126, 9.489], [-9.088, 5.705, 9.614], [-3.396, 5.646, 9.562], [-14.8, 5.739, 9.549], [-10.955, 2.758, 9.574], [-5.3, 2.904, 9.611], [-16.87, 2.828, 9.56], [-7.343, 1.594, 11.109], [-1.563, 1.512, 11.14], [-12.945, 1.509, 10.975], [-7.057, 4.489, 11.293], [-1.424, 4.41, 10.99], [-12.849, 4.388, 11.064], [-11.582, 2.925, 11.498], [-5.803, 2.843, 11.588], [-17.334, 2.985, 11.564], [-8.59, 0.023, 11.592], [-2.824, 0.016, 11.5], [-14.303, 0.086, 11.541], [-10.258, 1.211, 12.45], [-4.591, 1.097, 11.84], [-15.803, 1.543, 11.808], [-9.914, 4.109, 11.984], [-4.047, 4.021, 12.425], [-15.826, 4.432, 11.807], [-11.494, 1.707, 14.087], [-7.133, 1.915, 14.165], [-2.737, 1.816, 14.126], [-15.748, 1.696, 13.833], [-11.489, 4.701, 14.073], [-7.131, 4.8, 14.093], [-2.769, 4.59, 14.081], [-15.779, 4.575, 13.837], [-13.565, 3.195, 14.113], [-9.243, 3.416, 13.849], [-4.986, 3.419, 14.168], [-0.646, 3.203, 14.294], [-13.597, 0.312, 14.264], [-9.263, 0.558, 14.188], [-4.998, 0.545, 13.826], [-0.685, 0.299, 14.113], [-13.602, 1.803, 16.189], [-9.28, 1.857, 16.188], [-4.958, 1.839, 16.156], [-0.62, 1.777, 16.204], [-13.605, 4.67, 16.192], [-9.274, 4.727, 16.146], [-4.959, 4.751, 16.167], [-0.636, 4.697, 16.194], [-11.418, 3.255, 16.147], [-7.121, 3.297, 16.18], [-2.814, 3.259, 16.215], [-15.735, 3.229, 16.154], [-11.426, 0.366, 16.204], [-7.11, 0.398, 16.173], [-2.819, 0.364, 16.154], [-15.759, 0.337, 16.148], [-11.432, 1.814, 18.257], [-7.116, 1.814, 18.257], [-2.801, 1.814, 18.257], [-15.747, 1.814, 18.257], [-11.432, 4.705, 18.257], [-7.116, 4.705, 18.257], [-2.801, 4.705, 18.257], [-15.747, 4.705, 18.257], [-13.589, 3.26, 18.257], [-9.274, 3.26, 18.257], [-4.959, 3.26, 18.257], [-0.643, 3.26, 18.257], [-13.589, 0.369, 18.257], [-9.274, 0.369, 18.257], [-4.959, 0.369, 18.257], [-0.643, 0.369, 18.257], [-13.589, 1.814, 20.34], [-9.274, 1.814, 20.34], [-4.959, 1.814, 20.34], [-0.643, 1.814, 20.34], [-13.589, 4.705, 20.34], [-9.274, 4.705, 20.34], [-4.959, 4.705, 20.34], [-0.643, 4.705, 20.34], [-11.432, 3.26, 20.34], [-7.116, 3.26, 20.34], [-2.801, 3.26, 20.34], [-15.747, 3.26, 20.34], [-11.432, 0.369, 20.34], [-7.116, 0.369, 20.34], [-2.801, 0.369, 20.34], [-15.747, 0.369, 20.34]]}, "notes_on_the_results": {"warnings": ["The ceramic's top, from which the height is taken, is at its highest O, and 0.64 Å above the bare face's. Of the atoms in its outer 1 Å, 3 of 12 O have risen by 0.22 to 0.65 Å and 5 of 12 O have sunk by 0.18 to 0.34 Å. The rest have kept their heights within 0.1 Å."]}, "run_times": ["search of a film's placings with PET-MAD (124 atoms): 114 s on 16 vCPUs (AMD EPYC).", "r²SCAN+rVV10 relaxation of a slab in our DFT code (124 atoms): 2,218 s on 60 vCPUs (AMD EPYC).", "r²SCAN+rVV10 relaxation of a slab in our DFT code, 5 runs (60 to 64 atoms): 89 to 567 s each on 16 vCPUs (AMD EPYC, Intel Xeon).", "r²SCAN+rVV10 levels of a slab in our DFT code (124 atoms): 170 s on 60 vCPUs (AMD EPYC)."]}